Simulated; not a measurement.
{"formula": "V2Fe3Ru3", "space_group": "R3m", "property": "plasma frequency and Fermi velocity", "method": {"name": "r²SCAN", "program": "The DFT code and BoltzTraP2 26.3.1", "known_error": "In our tests on 28 metals, its plasma frequencies missed the measured ones by 13% in the median and were mostly too high, most of all in the magnets Fe and FeSn, at 1.7 and 2.6 times the measured."}, "notes": ["BoltzTraP2 interpolated the bands from 1513 irreducible k-points. The sums over the Fermi surface are at 300 K, without spin–orbit coupling. The plasma frequency is Drude's, unscreened. All electrons are taken to have one mean free path λ, which isn't calculated. Correlations that make electrons heavier are left out.", "These are the figures of the magnetic order that is given, and can change much with that order.", "The remaining notes are on the crystal's structure and ground state.", "r²SCAN puts the magnetic metals Cr, Fe and Co too low in energy beside many of their compounds, so one that has been made can seem unstable, most of all where that element is among its competing phases.", "r²SCAN can give a metal moments that are too large, or that the real one lacks, and can choose the wrong order."], "caution": "The crystal's structure or ground state is in some doubt; see the notes after the results.", "structure": {"cell": {"a": 4.186, "c": 20.489}, "sites": [["V", "3a", 0, 0, 0], ["V", "3a", 0, 0, 0.4983], ["Fe", "3a", 0, 0, 0.124], ["Fe", "3a", 0, 0, 0.2469], ["Fe", "3a", 0, 0, 0.7507], ["Ru", "3a", 0, 0, 0.3748], ["Ru", "3a", 0, 0, 0.6246], ["Ru", "3a", 0, 0, 0.8736]], "relaxed_in": "r²SCAN", "starting_structure": "a calculated one from the Alexandria database"}, "values": {"plasma_frequency_eV": 3.1, "rms_fermi_velocity_1e5_m_per_s": 4.94, "resistivity_times_mean_free_path_1e-16_ohm_m2": 26.2, "lowest_plasma_frequency_eV": 3.07, "highest_plasma_frequency_eV": 3.12, "resistivity_times_mean_free_path_along_best_axis_1e-16_ohm_m2": 26.0, "resistivity_times_mean_free_path_along_worst_axis_1e-16_ohm_m2": 26.7, "spin_polarisation_of_current_percent": -7}, "ground_state": {"method": "r²SCAN", "program": "dft", "energy_above_hull_meV_per_atom": 15, "magnetic_order": "ferrimagnetic"}, "notes_on_the_results": {"notes": ["The plasma frequency is 3.12 eV in the ab plane and 3.07 along c, with a root mean square of 3.10.", "The resistivity times λ is 26.0 × 10⁻¹⁶ Ω m² in the ab plane and 26.7 along c, with a harmonic mean of 26.2.", "The mean plasma frequency is 2.12 eV for the majority spin and 2.27 eV for the minority spin, which add in squares. In these sums the two spins have 0.08 and 0.12 states per eV and atom, with root-mean-square velocities of 5.44 and 4.60 × 10⁵ m/s. With one relaxation time, the current's spin polarisation is 7%, in favour of the minority spin.", "The remaining notes are on the crystal's structure and ground state.", "The ground state leaves out spin–orbit coupling, which is strong on Ru, and can change or remove the moments, and with them the order and any gap."]}, "run_times": {"this_property": ["r²SCAN single point with band energies, 9 runs (8 atoms, 864 k-points, spin-polarised): from 16 s (bands at 98 k-points) to 51 s (bands at 320 k-points) on 16 vCPUs (AMD EPYC), summing to 4.6 min.", "BoltzTraP2, band interpolation and Boltzmann transport, 4 runs (8 atoms): from 7 s (12 bands, 213 irreducible k-points) to 21 s (12 bands, 1,513 irreducible k-points) on 4 vCPUs (AMD EPYC), summing to 46 s.", "Together these used 77 vCPU-minutes."]}}